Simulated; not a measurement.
{"formula": "Y2Ag2Te3S", "space_group": "Cm", "property": "spin–orbit splittings at the band edges", "method": {"name": "r²SCAN with spin–orbit coupling", "program": "dft", "known_error": "In our tests on 11 semiconductors with no atom heavier than tellurium, r²SCAN's split-off energies were typically 5% under the measured ones (in Carrier and Wei, arXiv:cond-mat/0403409), while its gaps are usually too narrow, and its spin splittings have had only one test against measurement (Sakano et al., arXiv:1205.3005)."}, "notes": ["The bands, and so the gap, were made self-consistent with spin–orbit coupling, with no atom moved.", "Coordinates of k are in the reciprocal axes of the conventional cell.", "The remaining notes are on the crystal's structure and ground state.", "r²SCAN+rVV10 puts Cu's and Ag's filled d levels too high, so such a compound's gap is typically 0.6 to 1.1 eV too narrow, and can close."], "caution": "Some of these results are doubtful; see the notes after them.", "values": {"r²SCAN_gap_without_the_coupling_eV": 0.82, "r²SCAN_gap_with_the_coupling_eV": 0.77, "valence_top_at": "near k = (0, 0.01, 0)", "conduction_bottom_at": "near k = (0, 0.01, 0)", "valence_spin_splitting_meV": 3, "valence_spin_splitting_coefficient_α_eV_Å": 0.21, "conduction_spin_splitting_meV": 2, "conduction_spin_splitting_coefficient_α_eV_Å": 0.14}, "structure": {"cell": {"a": 9.536, "b": 10.269, "c": 4.445, "beta": 91.05}, "sites": [["Ag", "4b", 0, 0.2465, 0], ["Y", "2a", 0.2502, 0, 0.17], ["Y", "2a", 0.7044, 0, 0.7435], ["Te", "2a", 0.9336, 0, 0.251], ["Te", "4b", 0.2469, 0.2061, 0.6768], ["S", "2a", 0.5349, 0, 0.227]], "relaxed_in": "r²SCAN+rVV10", "starting_structure": "a calculated one from the Open Quantum Materials Database"}, "ground_state": {"method": "r²SCAN+rVV10", "program": "dft", "energy_above_hull_meV_per_atom": 49, "magnetic_order": "none"}, "notes_on_the_results": {"notes": ["Without the coupling, the valence edge at Γ has three levels within 669 meV. With it, the second pair of levels there lies 495 meV lower than the first, and the third 841 meV lower. The closest fit to one threefold level has a split-off energy of 414 meV. That doesn't count as a value, since levels so far apart may be unrelated, and fit by chance.", "Without the coupling, the conduction edge isn't a threefold level that lies clear of the other bands, so it gets no split-off energy.", "Spins at the valence edge: the band's two branches lie 2.7 meV apart. The edge lies 0.006 Å⁻¹ from Γ, where time reversal makes them meet, and under 1 meV higher than the band there. Near Γ they part by 2αk, with a linear coefficient α of 0.21 eV Å along [0 1 0], 0.13 roughly along [1 0 −3], and next to nothing at right angles to both. The spins mix Rashba's pattern with Dresselhaus's. Their component along any one axis makes up at most 76% of their squared length, with each direction of k weighted by its splitting squared. But the spin–orbit field that splits the branches keeps less to one axis than the spins do, since they follow it more fully along some axes than along others. The field's share, which is the largest α² over the sum of α² along α's three principal axes, is 72%, and counts as the overall share.", "Spins at the conduction edge: the band's two branches lie 2.0 meV apart. The edge lies 0.007 Å⁻¹ from Γ, where time reversal makes them meet, and under 1 meV lower than the band there. Near Γ they part by 2αk, with a linear coefficient α of 0.14 eV Å across [1 0 0] and next to nothing along it. The spins circle round the point at right angles to k, in Rashba's pattern. Their component along any one axis makes up at most 62% of their squared length, with each direction of k weighted by its splitting squared."]}, "run_times": {"this_property": ["r²SCAN single point, 2 runs (8 atoms): 13 s (48 k-points) and 32 s (168 k-points) on 4 vCPUs (Intel Xeon).", "r²SCAN single point with band energies (8 atoms, 120 k-points, bands at 185 k-points): 25 s on 16 vCPUs (Intel Xeon).", "r²SCAN single point with band energies (8 atoms, 120 k-points, bands at 5 k-points): 38 s on 4 vCPUs (Intel Xeon).", "r²SCAN+SOC single point with band energies (8 atoms, 72 k-points, with a search for the band edges): 6.2 min on 16 vCPUs (AMD EPYC).", "Together these used 1.9 vCPU-hours."]}}